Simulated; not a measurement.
{"title": "Selective deposition: Mo(CO)₆ [hexacarbonylmolybdenum] on a layer of the inhibitor Si(nBu)(OH)₃ [butyltrihydroxysilane] on amorphous SiO₂ with 4.1 OH per nm²", "layer": {"each_molecule_binds_by": "Si(nBu)(OH)₃ + H* → SiC₄H₁₁O₂* + H₂O", "molecules_in_the_full_cell": 4, "molecules_per_nm2": 2.8, "note": "The layer is taken as given here, whether or not it would form and last at a process's temperature."}, "notation": "A star marks what is bound to the surface, and an inhibitor's group is written as its formula in square brackets.", "series": [{"series": "Selective deposition: Mo(CO)₆ [hexacarbonylmolybdenum] on a layer of Si(nBu)(OH)₃ [butyltrihydroxysilane] on each surface", "what_changes": "the surface"}, {"series": "Selective deposition: each precursor on a layer of Si(nBu)(OH)₃ [butyltrihydroxysilane] on amorphous SiO₂ with 4.1 OH per nm²", "what_changes": "the precursor"}, {"series": "Selective deposition: Mo(CO)₆ [hexacarbonylmolybdenum] on a layer of each inhibitor on amorphous SiO₂ with 4.1 OH per nm²", "what_changes": "the inhibitor"}], "method": {"slab": "The slab was cut from a glass that the learned potential PET-MAD-S 1.6 quenched from the melt, and that r²SCAN+rVV10 relaxed to zero stress. Its lower part is held, and the cut bonds there are capped with H or OH. That potential chose which silanols to condense, and annealed the top, and r²SCAN+rVV10 then chose among several forms. Learned potentials proposed the layer's packing. For this record DFT relaxed all but the 34 held atoms of the slab's 169 (Si₃₃C₁₆H₅₂O₆₈), in a periodic cell of 12.05 by 12.04 Å at 91° (1.45 nm²) that is 32.5 Å high. Those atoms and that height are the full layer's.", "dft": "Plane-wave PAW DFT, with a cutoff of 540 eV (around which the plane waves fade out), the Γ point alone, Gaussian smearing of 0.01 eV and a dipole correction. Each gas is one molecule in a box, at the same cutoff. Structures were converged on r²SCAN+rVV10's own forces, to 0.05 eV/Å, or at worst 0.1, unless a doubt says otherwise, by our optimiser, in which a learned potential only chooses the next point. Each energy is then a single point with a search for lower electronic states, magnetic ones included. The values in HSE06-D3(BJ), optB88-vdW, rev-vdW-DF2 and ωB97M-V are such single points on r²SCAN+rVV10's structures, and not those methods' own minima or saddles.", "search": "The structures were proposed by the potential PET-MAD (PET-MAD-S 1.6, learned from r²SCAN without spin), with D3(BJ) added. For binding, the whole precursor was dropped on the layer from up to 32 starts, and the lowest were briefly annealed with the layer. A reaction's own start counts as bound too, unless the potential's way in to it has a hump that would hinder it. A lower start behind such a hump is noted, or listed as a reaction if it binds by over 1.8 eV. Each search's energies count from the lowest, in DFT, of a few forms of the layer alone, among them any lower one that it had itself made. These reactions were searched, unless a note says otherwise: the sort that is fastest on the clean face and up to two others, at the roomiest places that the layer leaves, and the likeliest of a few sorts of attack on the inhibitor. For each, the precursor was lowered into the layer from up to 32 starts, held with its bonds half made, and annealed. The lowest structures were climbed to saddles, or scanned along those bonds. Where the top was low, the precursor was also drawn back out by stages, to look for a higher point on its way in. DFT then converged the best path's top and its products, but didn't follow the path between them. A saddle has a negative curvature in DFT along the reacting bonds, and may have soft unstable motions besides. Where none was reached, the top is a structure that springs held, without the springs' energy, which can lie above or below the true saddle. Where the way in has a top too, the values are for the one whose free energy at 500 K is estimated to be higher, and each rate takes whichever is higher by its own method and temperature. A second learned potential also annealed some of the best structures, and its structure is used where DFT found that clearly lower. A lower pose or path, or another reaction altogether, may exist.", "states": "All of these are r²SCAN+rVV10's, unless a key names another method. An atom's number is its place in the cell, and a bonded neighbour is any atom within about 1.3 times the sum of the covalent radii, which at a saddle can be a mere contact. Energies count from the surface before the step, with any arriving gas far away. A slab's gap and edges are those of the whole thin slab at its k-points, surface states and underside included, so they aren't the material's own. The dipole is the whole cell's, and is positive where its positive end is on top. The room above a site is the mean distance to the inhibitors' nearest heavy atom from points 1.5, 3 and 4.5 Å above it, each counted up to 6 Å. Positions are those of the precursor and the atoms that hold it, with the vacuum along +z.", "rates": "Rates are by transition-state theory, from each named method's energies on r²SCAN+rVV10's structures, with a value for each temperature. The spread is the range of the methods' logarithms. rev-vdW-DF2 and optB88-vdW are close kin, so their agreement shows little. Gases are ideal, with their translation, rigid rotation, symmetry number and spin. Calculated vibrations are r²SCAN+rVV10's harmonic ones, of the whole molecule and of the surface's light atoms that it engages. A small imaginary one counts as real, and any under 50 cm⁻¹ is raised to that. Vibrations from the clean face are r²SCAN+rVV10's harmonic ones for the same sort of state without the inhibitor, so they leave out any entropy that crowding takes. Estimated vibrations come from a rule of ours, which turns a gas's rigid motions into soft vibrations and is fitted to calculated ones, so their prefactors are only typical ones. On 919 calculated states, most of them outside that fit, it misses the free energy's thermal part by 12% on average (about 13-fold in a rate at 280 °C), and by far more with bulky ligands, so it's shifted to match a like calculated state where there is one. For a bulky precursor that is bonded or reacting on an insulator's layer, that shift instead comes from fits of ours to how tightly its structure is held, made on about 4,000 calculated states. With each face left out in turn, they miss those states' thermal part by 5% on average (about threefold in a rate at 250 °C). They're less sure in the most crowded states, and at a top that is no saddle. Every site is taken to cover 0.2 nm², to match the calculated one, to ignore its neighbours and to trap each molecule that strikes it while it's empty. Desorption follows from that by detailed balance. “At once” marks a constant over kT/h, about 10¹³ s⁻¹, where this theory fails and no spread is given. A reaction's rate is how fast an unreacted site is converted for good, if that were its only reaction. A product can fall back until its by-product leaves, or until a further step uses it up, which is assumed to take a second. Only the time that a site spends unreacted is counted, so a rate can exceed that step's. The rate includes the wait for a molecule, so it can't exceed the collisions, and methods that all reach that limit may still differ on the barrier. Tunnelling, other conformers and a weakly bound molecule's free gliding are left out, so the spread isn't the whole error. These are single steps on an ideal face, and not rates of growth."}, "known_errors": ["This method's transition states missed our check against measurements: r²SCAN+rVV10 put 18 of 19, mostly of small molecules on silicon and metals, lower against the gas than experiments do, and was off by 0.38 eV on average (76% of their mean size, or 3.7 decades in a rate at 250 °C), and rev-vdW-DF2 by 0.30 eV (59%). A second check judged r²SCAN+rVV10's mean errors by pass marks that we fixed beforehand. Its measurements are mostly of small molecules, and its desorptions mostly of weakly bound ones, near 200 K. The 55 free-energy barriers to desorption from metals were 22% off, mostly too high, which passes, but is no better than guessing one value for all (rev-vdW-DF2 was 30% off, mostly too low, and misses). Without Au and Ag r²SCAN+rVV10's error is 32%, which would miss. The 31 on bare oxides and graphite were 18% off, which passes (rev-vdW-DF2 was 29% off, and misses). The 20 prefactors of desorption were 1.5 decades off, mostly too high, which only just passes, but is no better than guessing one value for all. The 16 free-energy barriers to a first reaction on metals were 26% off, mostly too low, which misses (rev-vdW-DF2 was 26% off, mostly too low, and misses). The 14 free-energy barriers to a layer's decomposition on metals were 51% off, mostly too high, which misses, and is no better than guessing one value for all (rev-vdW-DF2 was 50% off, and misses). The worst was four times too high, in a perfect layer that left its fragments no free site, and 3 more layers gave no value. The 10 chances that a precursor reacts at a collision were 4.2 decades off, too high in 8, which misses, and is no better than guessing one value for all (rev-vdW-DF2 was 4.0 decades off, too high in 8, and misses). About half of those references are our estimates from the dose that saturates a face, whereas the calculation is for its best site. The 12 chances that H₂ or CH₄ reacts at a collision with a metal were 1.6 decades off, too high in 12, which passes (rev-vdW-DF2 was 1.0 decades off, too high in 10, and passes). The 43 full layers' densities were 27% off, which misses. On metals the outcome was right for 42 of 43 molecules that react on heating, and 18 of 27 that leave whole, which misses. Another 5 of its slowest cases hadn't ended. No rate was checked for a precursor of Mo, Ru or Hf, on a native oxide, or for any precursor on a layer.", "The layer is one packing in a small periodic cell, on an ideal slab, and a missing molecule repeats in every cell. A real layer has a range of gaps, and boundaries and dirt, and can spread aside to make room. A co-reactant can also change it, as by hydrolysing a silane's remaining ligands. So these numbers don't say whether a real film grows. No barrier in a layer has been checked against a measurement.", "Forty cases on layers were searched again, from another seed and with twice the effort. In r²SCAN+rVV10, 76 bound states moved by 0.06 eV on average (5% of the binding), and three were lower by 0.2 to 0.9 eV. 126 reactions' tops moved by 0.15 eV (13% of their mean distance from the gas's level): 12 were lower by 0.2 to 1.3 eV, and 14 higher by 0.2 to 1.0. So the fastest rate at 250 °C moved over a hundredfold on 17 of 75 faces. Both searches share their potentials and their rules for sites, and can miss the same path.", "Outside the rates, energies are electronic ones, extrapolated to no smearing, with no zero-point, thermal or entropy terms and no spin–orbit coupling. They hold for this slab and coverage, and the slab's size wasn't varied for this case.", "These are calculated steps on ideal slabs, and no forecast of whether or where a film grows, even where the methods agree. A rule that we built on such steps called 22 of 50 published cases of selective deposition rightly (44%), where always saying “no selectivity” gets 25.", "The SiO₂ slab isn't in its lowest form. The values here count from the slab as it was prepared, unless they say otherwise."], "doubts": ["This is one patch of 1.5 nm² of one glass, whose sites differ from each other and from other patches'. It has strained small rings, and hollows about 5 Å deep."], "on_the_full_layer": {"the_layer_alone": {"room_above_the_roomiest_site_Å": 2.5, "gap_eV": {"r²SCAN+rVV10": 5.04, "HSE06-D3(BJ)": 5.98}, "band_edges_from_the_vacuum_eV": {"r²SCAN+rVV10": {"highest_filled": -7.01, "lowest_empty": -1.97}, "HSE06-D3(BJ)": {"highest_filled": -7.7, "lowest_empty": -1.71}}, "dipole_e_Å": -0.55}, "binding": {"value": {"quantity": "adsorption energy of the whole precursor, which is negative where it binds", "eV": {"r²SCAN+rVV10": -0.67, "HSE06-D3(BJ)": -0.71, "optB88-vdW": -0.91, "rev-vdW-DF2": -0.58, "ωB97M-V": -0.72}, "agreement": "The slab's 5 methods with dispersion agree on the sign, and span 0.33 eV, or 49% of r²SCAN+rVV10's value."}, "held_by": "no bond or hydrogen bond, going by distances", "shortest_distances_Å": {"its O to an inhibitor's H": 2.55}, "height_of_its_Mo_above_the_undisturbed_layer's_highest_heavy_atom_Å": 0.1, "bader_charge_of_the_bound_molecule_e": -0.03}, "reactions": [{"sort": "loss of its CO to the gas", "equation": "Mo(CO)₆ → Mo(CO)₅* + CO"}, {"sort": "an attack at a lone pair of the inhibitor's O", "equation": "[C₄H₁₁O₂Si]* + Mo(CO)₆ → [C₄H₁₁O₂Si]Mo(CO)₅* + CO"}], "rates": {"celsius": [150, 250, 350], "gas_pressure_Pa": 10, "log10_collisions_with_a_site_per_second": [4.2, 4.2, 4.1], "the_whole_molecule": {"vibrations": "estimated", "entropy_of_adsorption_J_per_mol_K_at_250_C_and_1_bar": -162, "desorption": {"log10_prefactor_per_second_at_250_C": 16.4, "arrhenius_activation_energy_eV_at_250_C": {"r²SCAN+rVV10": 0.56, "rev-vdW-DF2": 0.47, "optB88-vdW": 0.8, "HSE06-D3(BJ)": 0.6, "ωB97M-V": 0.61}, "log10_rate_constant_per_second": {"r²SCAN+rVV10": [9.8, 11.1, 11.9], "rev-vdW-DF2": [10.8, 11.9, 12.6], "optB88-vdW": [6.8, 8.7, 9.9], "HSE06-D3(BJ)": [9.2, 10.6, 11.5], "ωB97M-V": [9.1, 10.5, 11.5], "spread": [4.0, 3.2, 2.7]}}, "log10_share_of_sites_taken_if_it_did_not_react": {"r²SCAN+rVV10": [-5.6, -6.9, -7.8], "rev-vdW-DF2": [-6.6, -7.8, -8.5], "optB88-vdW": [-2.7, -4.5, -5.8], "HSE06-D3(BJ)": [-5.0, -6.5, -7.4], "ωB97M-V": [-4.9, -6.4, -7.4], "spread": [3.9, 3.3, 2.7]}}, "reactions": [{"equation": "Mo(CO)₆ → Mo(CO)₅* + CO"}, {"equation": "[C₄H₁₁O₂Si]* + Mo(CO)₆ → [C₄H₁₁O₂Si]Mo(CO)₅* + CO, where the inhibitor's group is in square brackets", "vibrations": "calculated and estimated", "over_its_transition_state_from_the_bound_molecule": {"log10_prefactor_per_second_at_250_C": 12.4, "arrhenius_activation_energy_eV_at_250_C": {"r²SCAN+rVV10": 1.35, "rev-vdW-DF2": 1.39, "optB88-vdW": 1.34, "HSE06-D3(BJ)": 1.46, "ωB97M-V": 1.35}, "log10_rate_constant_per_second": {"r²SCAN+rVV10": [-3.7, -0.7, 1.4], "rev-vdW-DF2": [-4.2, -1.0, 1.1], "optB88-vdW": [-3.6, -0.5, 1.5], "HSE06-D3(BJ)": [-5.1, -1.7, 0.5], "ωB97M-V": [-3.7, -0.7, 1.4], "spread": [1.5, 1.2, 1.0]}}, "log10_reverse_rate_constant_per_second": {"r²SCAN+rVV10": [8.1, 8.9, 9.5], "rev-vdW-DF2": [8.6, 9.3, 9.8], "optB88-vdW": [8.4, 9.2, 9.7], "HSE06-D3(BJ)": [7.9, 8.7, 9.3], "ωB97M-V": [6.6, 7.7, 8.5], "spread": [2.0, 1.6, 1.3]}, "desorption_of_its_by_product": "at once", "log10_chance_that_a_colliding_molecule_reacts_before_it_leaves": {"r²SCAN+rVV10": [-13.5, -11.7, -10.5], "rev-vdW-DF2": [-15.0, -12.9, -11.5], "optB88-vdW": [-10.4, -9.2, -8.4], "HSE06-D3(BJ)": [-14.3, -12.4, -11.0], "ωB97M-V": [-12.9, -11.2, -10.0], "spread": [4.6, 3.7, 3.1]}, "log10_rate_per_site_per_second_if_it_were_the_only_reaction": {"r²SCAN+rVV10": [-9.3, -7.6, -6.4], "rev-vdW-DF2": [-10.8, -8.8, -7.4], "optB88-vdW": [-6.2, -5.1, -4.3], "HSE06-D3(BJ)": [-10.1, -8.2, -6.9], "ωB97M-V": [-8.7, -7.0, -5.9], "spread": [4.6, 3.7, 3.1]}}]}}, "on_the_layer_with_one_molecule_missing": {"the_layer_alone": {"room_above_the_roomiest_site_Å": 3.3, "gap_eV": {"r²SCAN+rVV10": 5.17, "HSE06-D3(BJ)": 6.15}, "band_edges_from_the_vacuum_eV": {"r²SCAN+rVV10": {"highest_filled": -7.35, "lowest_empty": -2.17}, "HSE06-D3(BJ)": {"highest_filled": -8.08, "lowest_empty": -1.93}}, "dipole_e_Å": -0.7}, "binding": {"value": {"quantity": "adsorption energy of the whole precursor, which is negative where it binds", "eV": {"r²SCAN+rVV10": -0.79, "HSE06-D3(BJ)": -0.84, "optB88-vdW": -1.04, "rev-vdW-DF2": -0.66, "ωB97M-V": -0.87}, "agreement": "The slab's 5 methods with dispersion agree on the sign, and span 0.38 eV, or 48% of r²SCAN+rVV10's value."}, "held_by": "hydrogen bonding of its O to an inhibitor's H", "shortest_distances_Å": {"its O to an inhibitor's H": 2.1}, "height_of_its_Mo_above_the_undisturbed_layer's_highest_heavy_atom_Å": -1.0, "bader_charge_of_the_bound_molecule_e": -0.02}, "reactions": [{"sort": "loss of its CO to the gas", "equation": "Mo(CO)₆ → Mo(CO)₅* + CO"}, {"sort": "an attack at a lone pair of the inhibitor's O", "equation": "[C₄H₁₁O₂Si]* + Mo(CO)₆ → [C₄H₁₁O₂Si]Mo(CO)₅* + CO", "outcome": "DFT converged a saddle, which in the learned potential leads from the whole precursor to the products. On the way in between the inhibitors, the potential found no hump that lay above both its own top of the reaction and a level 1.1 eV under the gas.", "doubts": ["Its by-product was started where a simple model of dispersion holds it well, so it may bind more strongly elsewhere on the surface."], "values": [{"quantity": "energy of the saddle, from the layer and the gas apart", "eV": {"r²SCAN+rVV10": 0.55, "HSE06-D3(BJ)": 0.58, "optB88-vdW": 0.34, "rev-vdW-DF2": 0.72, "ωB97M-V": 0.48}, "agreement": "The slab's 5 methods with dispersion agree on the sign, and span 0.38 eV, or 69% of r²SCAN+rVV10's value."}, {"quantity": "barrier, from the bound precursor to the saddle", "eV": {"r²SCAN+rVV10": 1.35, "HSE06-D3(BJ)": 1.42, "optB88-vdW": 1.39, "rev-vdW-DF2": 1.38, "ωB97M-V": 1.35}, "agreement": "The slab's 5 methods with dispersion span 0.07 eV, or 5% of r²SCAN+rVV10's value."}, {"quantity": "reaction energy with all the products on the surface, from the layer and the gas apart", "eV": {"r²SCAN+rVV10": -0.01, "HSE06-D3(BJ)": -0.02, "optB88-vdW": -0.24, "rev-vdW-DF2": 0.17, "ωB97M-V": -0.14}, "agreement": "The slab's 5 methods with dispersion disagree on the sign, and span 0.41 eV."}, {"quantity": "reaction energy with its last product in the gas, from the layer and the gas apart", "eV": {"r²SCAN+rVV10": 0.17, "HSE06-D3(BJ)": 0.14, "optB88-vdW": -0.01, "rev-vdW-DF2": 0.3, "ωB97M-V": 0.02}, "agreement": "The slab's 5 methods with dispersion lie on both sides of zero, and span 0.31 eV, or 182% of r²SCAN+rVV10's value."}], "states": [{"state": "the reaction's top", "energy_eV": 0.55, "lengths_Å": {"Mo153–O113": 2.83, "Mo153–C154": 2.83}, "height_of_its_Mo_above_the_undisturbed_layer's_highest_heavy_atom_Å": -1.3, "bonded_neighbours_Å": {"O113": "H114 0.99, Si99 1.65", "Mo153": "C164 1.93, C158 2.03, C162 2.04, C156 2.06, C160 2.06", "C154": "O155 1.13"}, "bader_charges_e": {"O113": -1.49, "Mo153": 1.45, "C154": 1.16}, "gap_eV": {"r²SCAN+rVV10": 2.65, "HSE06-D3(BJ)": 3.38}, "dipole_e_Å": -0.82}, {"state": "the products on the surface", "energy_eV": -0.01, "lengths_Å": {"Mo153–O113": 2.34, "Mo153–C154": 5.74}, "height_of_its_Mo_above_the_undisturbed_layer's_highest_heavy_atom_Å": -1.7, "bonded_neighbours_Å": {"O113": "H114 1.00, Si99 1.66, Mo153 2.34", "Mo153": "C164 1.95, C162 2.02, C160 2.04, C158 2.06, C156 2.07, O113 2.34", "C154": "O155 1.13"}, "bader_charges_e": {"O113": -1.5, "Mo153": 1.46, "C154": 1.21}, "gap_eV": {"r²SCAN+rVV10": 2.9, "HSE06-D3(BJ)": 3.62}, "dipole_e_Å": -0.9}, {"state": "the surface without what leaves", "energy_eV": 0.17, "lengths_Å": {"Mo153–O113": 2.34}, "height_of_its_Mo_above_the_undisturbed_layer's_highest_heavy_atom_Å": -1.7, "bonded_neighbours_Å": {"O113": "H114 1.00, Si99 1.66, Mo153 2.34", "Mo153": "C164 1.95, C162 2.02, C160 2.05, C158 2.05, C156 2.07, O113 2.34"}, "bader_charges_e": {"O113": -1.5, "Mo153": 1.46}, "gap_eV": {"r²SCAN+rVV10": 2.9, "HSE06-D3(BJ)": 3.62}, "dipole_e_Å": -0.89}], "positions_Å": {"the reaction's top": "Si99 12.62 1.70 16.33; O113 12.12 2.49 17.69; H114 11.19 2.82 17.63; Mo153 13.95 4.04 19.19; C154 13.10 1.44 19.92; O155 12.38 0.90 20.61; C156 13.77 3.79 21.22; O157 13.74 3.81 22.36; C158 12.27 5.17 19.11; O159 11.37 5.86 18.93; C160 15.72 2.98 19.06; O161 16.72 2.45 18.94; C162 14.30 4.78 17.32; O163 14.53 5.41 16.39; C164 14.96 5.58 19.75; O165 15.58 6.49 20.11"}}], "rates": {"celsius": [150, 250, 350], "gas_pressure_Pa": 10, "log10_collisions_with_a_site_per_second": [4.2, 4.2, 4.1], "the_whole_molecule": {"vibrations": "estimated", "entropy_of_adsorption_J_per_mol_K_at_250_C_and_1_bar": -162, "desorption": {"log10_prefactor_per_second_at_250_C": 16.4, "arrhenius_activation_energy_eV_at_250_C": {"r²SCAN+rVV10": 0.68, "rev-vdW-DF2": 0.54, "optB88-vdW": 0.93, "HSE06-D3(BJ)": 0.73, "ωB97M-V": 0.75}, "log10_rate_constant_per_second": {"r²SCAN+rVV10": [8.3, 9.9, 10.9], "rev-vdW-DF2": [9.9, 11.2, 12.0], "optB88-vdW": [5.3, 7.4, 8.9], "HSE06-D3(BJ)": [7.7, 9.4, 10.5], "ωB97M-V": [7.4, 9.2, 10.3], "spread": [4.6, 3.8, 3.1]}}, "log10_share_of_sites_taken_if_it_did_not_react": {"r²SCAN+rVV10": [-4.1, -5.7, -6.8], "rev-vdW-DF2": [-5.7, -7.0, -7.9], "optB88-vdW": [-1.1, -3.3, -4.8], "HSE06-D3(BJ)": [-3.5, -5.2, -6.4], "ωB97M-V": [-3.2, -5.0, -6.2], "spread": [4.6, 3.7, 3.1]}}, "reactions": [{"equation": "Mo(CO)₆ → Mo(CO)₅* + CO"}, {"equation": "[C₄H₁₁O₂Si]* + Mo(CO)₆ → [C₄H₁₁O₂Si]Mo(CO)₅* + CO, where the inhibitor's group is in square brackets", "vibrations": "calculated and estimated", "over_its_transition_state_from_the_bound_molecule": {"log10_prefactor_per_second_at_250_C": 12.6, "arrhenius_activation_energy_eV_at_250_C": {"r²SCAN+rVV10": 1.33, "rev-vdW-DF2": 1.36, "optB88-vdW": 1.37, "HSE06-D3(BJ)": 1.4, "ωB97M-V": 1.33}, "log10_rate_constant_per_second": {"r²SCAN+rVV10": [-3.2, -0.2, 1.9], "rev-vdW-DF2": [-3.6, -0.5, 1.6], "optB88-vdW": [-3.7, -0.6, 1.6], "HSE06-D3(BJ)": [-4.0, -0.9, 1.3], "ωB97M-V": [-3.2, -0.2, 1.9], "spread": [0.8, 0.7, 0.6]}}, "log10_reverse_rate_constant_per_second": {"r²SCAN+rVV10": [6.1, 7.3, 8.2], "rev-vdW-DF2": [6.2, 7.4, 8.3], "optB88-vdW": [5.8, 7.1, 8.0], "HSE06-D3(BJ)": [5.7, 7.0, 7.9], "ωB97M-V": [5.3, 6.7, 7.6], "spread": [0.9, 0.7, 0.7]}, "desorption_of_its_by_product": "at once", "log10_chance_that_a_colliding_molecule_reacts_before_it_leaves": {"r²SCAN+rVV10": [-11.5, -10.0, -9.0], "rev-vdW-DF2": [-13.5, -11.6, -10.4], "optB88-vdW": [-9.0, -8.0, -7.3], "HSE06-D3(BJ)": [-11.7, -10.2, -9.2], "ωB97M-V": [-10.6, -9.4, -8.4], "spread": [4.5, 3.6, 3.1]}, "log10_rate_per_site_per_second_if_it_were_the_only_reaction": {"r²SCAN+rVV10": [-7.3, -5.9, -4.9], "rev-vdW-DF2": [-9.3, -7.5, -6.3], "optB88-vdW": [-4.8, -3.9, -3.2], "HSE06-D3(BJ)": [-7.5, -6.1, -5.1], "ωB97M-V": [-6.4, -5.2, -4.3], "spread": [4.5, 3.6, 3.1]}}]}}, "run_times": ["annealing of the layer with the learned potential PET-MAD and D3(BJ), 2 runs (152 to 169 atoms): 1,009 to 1,497 s each on 16 vCPUs (AMD EPYC).", "search for the precursor's poses on the layer with the learned potential PET-MAD and D3(BJ), 2 runs (165 to 182 atoms): 1,049 to 1,418 s each on 16 vCPUs (AMD EPYC).", "search for the precursor's reaction in the layer with the learned potential PET-MAD and D3(BJ), 4 runs (165 to 182 atoms): 2,427 to 4,036 s each on 16 vCPUs (AMD EPYC, Intel Xeon).", "r²SCAN+rVV10 relaxation of a molecule in the DFT code, with the learned potential PET-MAD choosing the steps, 2 runs (2 to 13 atoms): 14 to 85 s each on 8 vCPUs (AMD EPYC).", "r²SCAN+rVV10 single point of a molecule in the DFT code, with a search for lower electronic states, 2 runs (2 to 13 atoms): 18 to 46 s each on 8 vCPUs (AMD EPYC).", "r²SCAN+rVV10 relaxation, with the learned potential PET-MAD choosing the steps, 25 runs (152 to 182 atoms): 23 to 410 s each on 16 vCPUs (AMD EPYC, Intel Xeon).", "anneals by molecular dynamics, and relaxations with a learned potential, and not DFT, 6 runs (165 to 182 atoms): 140 to 206 s each on one shared H100.", "r²SCAN+rVV10 single point, with a search for lower electronic states, 17 runs (152 to 182 atoms): 63 to 270 s each on 16 vCPUs (AMD EPYC, Intel Xeon).", "r²SCAN+rVV10 search for a saddle in the DFT code, with the learned potential PET-MAD choosing the steps, 7 runs (165 to 182 atoms): 180 to 1,662 s each on 16 vCPUs (AMD EPYC, Intel Xeon).", "rev-vdW-DF2 single point, with a search for lower electronic states, 3 runs (152 to 169 atoms): 50 to 98 s each on 16 vCPUs (AMD EPYC, Intel Xeon).", "optB88-vdW single point, with a search for lower electronic states, 3 runs (152 to 169 atoms): 52 to 137 s each on 16 vCPUs (AMD EPYC, Intel Xeon).", "HSE06-D3(BJ) single point, with a search for lower electronic states, 3 runs (152 to 169 atoms): 200 to 597 s each on 16 vCPUs (AMD EPYC, Intel Xeon).", "ωB97M-V single point, with a search for lower electronic states, 3 runs (152 to 169 atoms): 614 to 932 s each on 16 vCPUs (AMD EPYC, Intel Xeon).", "rev-vdW-DF2 single point of a molecule in the DFT code, with a search for lower electronic states, 2 runs (2 to 13 atoms): 12 to 25 s each on 8 vCPUs (AMD EPYC).", "optB88-vdW single point of a molecule in the DFT code, with a search for lower electronic states, 2 runs (2 to 13 atoms): 10 to 25 s each on 8 vCPUs (AMD EPYC).", "HSE06-D3(BJ) single point of a molecule in the DFT code, with a search for lower electronic states (13 atoms): 9 s on one H200.", "ωB97M-V single point of a molecule in the DFT code, with a search for lower electronic states (13 atoms): 17 s on one H200.", "HSE06-D3(BJ) single point of a molecule in the DFT code, with a search for lower electronic states (2 atoms): 11 s on 8 vCPUs (AMD EPYC).", "ωB97M-V single point of a molecule in the DFT code, with a search for lower electronic states (2 atoms): 28 s on 8 vCPUs (AMD EPYC).", "rev-vdW-DF2 single points on 7 structures in the DFT code, with a search for lower electronic states, 2 runs (165 to 182 atoms): 478 to 579 s each on 16 vCPUs (AMD EPYC, Intel Xeon).", "optB88-vdW single points on 7 structures in the DFT code, with a search for lower electronic states, 2 runs (165 to 182 atoms): 699 to 730 s each on 16 vCPUs (Intel Xeon).", "HSE06-D3(BJ) single points on 7 structures in the DFT code, with a search for lower electronic states, 2 runs (165 to 182 atoms): 1,820 to 1,926 s each on 16 vCPUs (AMD EPYC).", "a run of the DFT code that needed more memory, 2 runs (165 to 180 atoms): 2,077 to 12,539 s each on 16 vCPUs (AMD EPYC, Intel Xeon).", "ωB97M-V single points on 7 structures in the DFT code, with a search for lower electronic states, 2 runs (165 to 182 atoms): 7,690 to 11,420 s each on 32 vCPUs (Intel Xeon).", "r²SCAN+rVV10 force constants by finite differences in the DFT code, 5 runs (152 to 182 atoms): 437 to 2,776 s each on 16 vCPUs (AMD EPYC, Intel Xeon).", "r²SCAN+rVV10 force constants by finite differences in the DFT code (13 atoms): 432 s on 8 vCPUs (AMD EPYC)."]}